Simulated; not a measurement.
{"formula": "Nb12InGa3", "space_group": "Pmmm", "property": "Bader charges", "method": {"name": "r²SCAN, with Bader's analysis of the density", "program": "our DFT code", "known_error": "In our tests on over 100 crystals, our DFT code's and VASP's mean charges of an element differed by 0.01 e in the median, and by about 0.3 e at most, in perchlorates, where our DFT code's match a calculation with all the electrons."}, "notes": ["Sites are numbered by element in the order of the structure's list, and are given only where an element's atoms differ by 0.05 e or more.", "A Bader charge is not an oxidation state: in a salt it's usually smaller, and in an alloy it also counts how the atoms share the space.", "Our own script averages the atoms' charges, and gives any maximum of the density on a bond between two like atoms of a non-metal or metalloid to those atoms.", "Electrons between the atoms, as in an electride, count as an atom's unless the density has a maximum there."], "structure": {"cell": {"a": 5.19, "b": 5.212, "c": 10.394}, "sites": [["Nb", "2i", 0.239, 0, 0], ["Nb", "2j", 0.2581, 0, 0.5], ["Nb", "2r", 0, 0.5, 0.1312], ["Nb", "2r", 0, 0.5, 0.3766], ["Nb", "4v", 0.5, 0.2477, 0.2578], ["In", "1f", 0.5, 0.5, 0], ["Ga", "1h", 0.5, 0.5, 0.5], ["Ga", "2q", 0, 0, 0.2497]], "relaxed_in": "r²SCAN", "starting_structure": "a calculated one from the Alexandria database"}, "values": {"mean_charges_e": {"Nb": 0.28, "In": -0.81, "Ga": -0.87}, "charges_of_unlike_sites_e": {"Nb1": 0.25, "Nb2": 0.29, "Nb3": 0.31, "Nb4": 0.26, "Nb5": 0.3}, "mean_basin_volumes_Å3": {"Nb": 17.3, "In": 20.5, "Ga": 17.7}}, "ground_state": {"method": "r²SCAN", "program": "our DFT code", "energy_above_hull_meV_per_atom": 45, "magnetic_order": "none"}, "run_times": {"this_property": ["Our DFT code, r²SCAN single point with Bader charges (16 atoms, 320 k-points): 30 s on 16 vCPUs (Intel Xeon)."]}}